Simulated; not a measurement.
{"formula": "CsRbThCl6", "space_group": "P-31c", "property": "effective masses", "method": {"name": "r²SCAN+rVV10 without spin–orbit coupling or phonons, as the bare bands' conductivity masses, averaged over each edge's carriers at 300 K", "program": "The DFT code and BoltzTraP2 26.3.1"}, "notes": ["A carrier's mass is the harmonic mean over directions.", "The distance to the next band is the least at one k-point, among the states within 0.1 eV of the edge.", "A density-of-states mass gives the effective density of states at 300 K, and can lie under the conductivity mass where a band isn't parabolic.", "Values are capped at 50 mₑ. A heavier mass is only rough, and the interpolation's noise can make it far too light.", "In reality an actinide's 5f bands are much changed by spin–orbit coupling and by correlation, which are left out, so the figures for any edge that is made of them are only a rough guide.", "Coordinates of k are in the reciprocal axes of the conventional cell.", "The remaining notes are on the crystal's structure and ground state.", "The gap of a halide in r²SCAN+rVV10 is typically 25 to 35% too narrow, by our tests."], "caution": "Some of these results are doubtful; see the notes after them.", "structure": {"cell": {"a": 8.142, "c": 12.237}, "sites": [["Cs", "2b", 0, 0, 0], ["Rb", "2c", "1/3", "2/3", 0.25], ["Th", "2d", "2/3", "1/3", 0.25], ["Cl", "12i", 0.0539, 0.3991, 0.6266]], "relaxed_in": "r²SCAN+rVV10", "starting_structure": "a calculated one from the Alexandria database"}, "values": {"electron_mass_mₑ": "over 50", "electron_masses_by_direction_mₑ": {"in the ab plane": "over 50", "along c": "over 50"}, "electron_density_of_states_mass_mₑ": 29, "effective_density_of_conduction_states_at_300_K_per_cm3": 4e+21, "conduction_bottom_at": "M", "distance_to_the_next_conduction_band_eV": 0.0, "hole_mass_mₑ": 8.4, "hole_masses_by_direction_mₑ": {"in the ab plane": 14, "along c": 4.6}, "hole_density_of_states_mass_mₑ": 10, "effective_density_of_valence_states_at_300_K_per_cm3": 8.2e+20, "valence_top_at": "near k = (0.67, −0.33, 0.34)", "distance_to_the_next_valence_band_eV": 0.0}, "ground_state": {"method": "r²SCAN+rVV10", "program": "dft", "energy_above_hull_meV_per_atom": 87, "magnetic_order": "none"}, "notes_on_the_results": {"notes": ["The conduction band comes within 0.02 eV of its bottom at a point near k = (0.67, −0.33, 0.34) too.", "Electrons, whose edge lies at M: 300 mₑ in the ab plane and 260 along c, with a harmonic mean of 290. Their band comes within 0.02 eV of that edge at a point near k = (0.67, −0.33, 0.34), where the gap counts as direct. Their density-of-states mass, with all bands and valleys, is 29.2 mₑ. At the edge's own wavevector, the next band lies 0.02 eV higher. Among the states within 0.1 eV of the edge, that vertical distance falls to zero.", "HSE06 puts the conduction bottom at Γ, so the electrons' masses may differ from these."], "on_the_method": {"known_error": "We have no test on bands as narrow as its electrons' and holes', whose masses depend strongly on the functional, and whose real carriers often hop as small polarons."}}, "run_times": {"this_property": ["r²SCAN+rVV10 single point with band energies, 6 runs (18 atoms, 18 k-points): from 9 s (bands at 16 k-points) to 64 s (bands at 320 k-points) on 16 vCPUs (Intel Xeon), summing to 3.4 min.", "r²SCAN+rVV10 single point with band energies (18 atoms, 18 k-points, bands at 1 k-point): 23 s on 4 vCPUs (Intel Xeon).", "BoltzTraP2, band interpolation and Boltzmann transport (18 atoms, 26 bands, 262 irreducible k-points): 10 s on 4 vCPUs (AMD EPYC).", "Together these used 57 vCPU-minutes."]}}